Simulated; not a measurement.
{"formula": "Y2NiRh2", "space_group": "Immm", "property": "Bader charges", "method": {"name": "r²SCAN, with Bader's analysis of the density", "program": "our DFT code", "known_error": "In our tests on over 100 crystals, our DFT code's and VASP's mean charges of an element differed by 0.01 e in the median, and by about 0.3 e at most, in perchlorates, where our DFT code's match a calculation with all the electrons."}, "notes": ["A Bader charge is not an oxidation state: in a salt it's usually smaller, and in an alloy it also counts how the atoms share the space.", "Our own script averages the atoms' charges, and gives any maximum of the density on a bond between two like atoms of a non-metal or metalloid to those atoms.", "Electrons between the atoms, as in an electride, count as an atom's unless the density has a maximum there."], "values": {"mean_charges_e": {"Y": 1.63, "Ni": -0.49, "Rh": -1.38}, "mean_basin_volumes_Å3": {"Y": 15.3, "Ni": 17.4, "Rh": 23.2}}, "structure": {"cell": {"a": 4.174, "b": 5.549, "c": 8.157}, "sites": [["Y", "4i", 0, 0, 0.2992], ["Ni", "2b", 0, 0.5, 0.5], ["Rh", "4g", 0, 0.2517, 0]], "relaxed_in": "r²SCAN", "starting_structure": "a calculated one from the Alexandria database"}, "ground_state": {"method": "r²SCAN", "program": "our DFT code", "energy_above_hull_meV_per_atom": 67, "magnetic_order": "none"}, "run_times": {"this_property": ["Our DFT code, r²SCAN single point with Bader charges (5 atoms, 864 k-points): 24 s on 4 vCPUs (Intel Xeon)."]}}